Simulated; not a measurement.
{"formula": "Lu0.75Sc0.25Ag4", "space_group": "I4/m", "property": "random alloy", "of": {"alloy": "Lu1-xScxAg4", "x": 0.25}, "method": {"name": "r²SCAN on a special quasirandom cell of 80 atoms, at 0 K and without the entropy of mixing", "program": "The DFT code, and icet 4.0 for the arrangement", "known_error": "We have no test on such alloys, and in our tests on eight alloys of two metals, the mixing energy missed the measured or fitted one by 17 meV per atom on average, and by 48 in Cu–Au."}, "notes": ["In our tests two codes' mixing energies differed by up to 1.3 meV per atom, which here would be 0.03 eV in the interaction parameter.", "Neither end member was found to have moments, and the cell was calculated without spin.", "The cell holds only 4 Sc atoms, so it is a rough stand-in for a random alloy.", "The distances are means over each shared site's 12 nearest atoms.", "The formation energy is relative to hcp Lu (ferromagnetic in r²SCAN, unlike the real metal; the moments lower that metal by about 25 meV per Lu atom), hcp Sc (ferromagnetic in r²SCAN, unlike the real metal; the moments lower that metal by about 40 meV per Sc atom) and fcc Ag."], "structure": {"cell": {"a": 6.683, "c": 4.12}, "sites": [[{"Lu": 0.75, "Sc": 0.25}, "2a", 0, 0, 0], ["Ag", "8h", 0.197, 0.4018, 0]], "relaxed_in": "r²SCAN", "starting_structure": "one between the relaxed LuAg4 and ScAg4, both begun in the structure of LuAg4, which is a measured one from the Crystallography Open Database"}, "values": {"mixing_energy_meV_per_atom": 0.9, "interaction_parameter_eV_per_shared_site": 0.023, "formation_energy_eV_per_atom": -0.197, "density_g_per_cm3": 10.36, "volume_Å3_per_atom": 18.4, "volume_above_vegards_law_percent": 0.0, "mean_nearest_neighbour_distances_Å": {"Lu–Ag": 2.98, "Sc–Ag": 2.95}}, "ground_state": {"method": "r²SCAN", "program": "dft", "energy_above_hull_meV_per_atom": 1}, "notes_on_the_results": {"notes": ["The mixing energy takes the end members on the cell's own k-points, and would be 0.8 meV per atom with them on their usual meshes. In our tests on small cells of metals, the k-points left errors of up to 4 meV per atom in the mixing energy.", "The structure is the supercell's average, in LuAg4's symmetry, and the atoms lie up to 0.05 Å from its sites. A learned potential took the relaxation's first steps, and DFT finished it."]}, "run_times": {"this_property": ["r²SCAN single point, 7 runs: from 8 s (5 atoms, 96 k-points, spin-polarised) to 20 s (10 atoms, 180 k-points, spin-polarised, light settings) on 4 vCPUs (AMD EPYC), summing to 87 s.", "r²SCAN single point, 2 runs (10 atoms, 180 k-points, spin-polarised, light settings): 10 to 16 s each on 16 vCPUs (AMD EPYC).", "r²SCAN relaxation (5 atoms, 384 k-points, 6 steps): 17 s on 4 vCPUs (AMD EPYC).", "r²SCAN single point with band energies (5 atoms, 500 k-points, bands at 366 k-points): 26 s on 4 vCPUs (AMD EPYC).", "The learned potential PET-MAD, first guess at the structure, which DFT may not use (5 atoms): 10 s on 4 vCPUs (Intel Xeon).", "r²SCAN single point, 7 runs: from 7 s (5 atoms, 360 k-points, light settings) to 21 s (10 atoms, 180 k-points, spin-polarised, light settings) on 4 vCPUs (Intel Xeon), summing to 86 s.", "r²SCAN single point, 5 runs: from 7 s (10 atoms, 180 k-points, spin-polarised, light settings) to 5.1 min (80 atoms, 80 k-points) on 16 vCPUs, summing to 6.0 min.", "r²SCAN relaxation (5 atoms, 384 k-points, 5 steps): 16 s on 4 vCPUs (Intel Xeon).", "r²SCAN relaxation (80 atoms, 36 k-points, 4 steps): 5.9 min on 16 vCPUs (Intel Xeon).", "r²SCAN single point with band energies (5 atoms, 500 k-points, bands at 366 k-points): 24 s on 4 vCPUs (Intel Xeon).", "The learned potential PET-MAD, relaxations of the shaken end members, with the choice of their supercell (80 atoms): 22 s on 4 vCPUs (Intel Xeon).", "icet and the learned potential PET-MAD, search for a special quasirandom structure, and its relaxation to start DFT from (80 atoms): 20 s on 4 vCPUs (Intel Xeon).", "Together these used 3.6 vCPU-hours.", "Its runs, timed or not, include those on its pure end members."]}}